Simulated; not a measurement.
{"formula": "Rb2Cu3NpF12", "space_group": "C2", "property": "a calculation that gave no result", "of": {"calculation": "an absorption spectrum", "settings": {"gap": "HSE06", "wavelength": 589, "thickness": 500}}, "method": {"name": "an absorption spectrum, for the crystal as relaxed in r²SCAN+rVV10", "program": "dft"}, "notes": ["The remaining notes are on the crystal's structure and ground state.", "A partly filled 5f shell has several states in r²SCAN, and a calculation can end in one that is up to 0.1 eV per atom above the lowest, with another gap and another ranking of the magnetic orders. An order of the 5f electrons can distort a crystal far more here than it really does: in our tests it strained a cubic one by 3.5%.", "The ground state's moments on neptunium are the spins alone, without the orbital moments that spin–orbit coupling brings. The real moments on neptunium, and their order, may be quite different, or they may vanish.", "The ground state's band edges weren't searched for again with spin–orbit coupling, so its gap with that may be too wide. The ground state's two gaps alone don't show whether spin–orbit coupling has inverted the bands.", "With moments on an open 5f shell, the gap in r²SCAN+rVV10 was typically one to two thirds of HSE06's in our tests, both without spin–orbit coupling, which may narrow them.", "With spin–orbit coupling a gap in r²SCAN+rVV10 is usually too narrow, unless the bands are inverted, so it needn't be nearer the real one than the gap without.", "r²SCAN+rVV10 can choose the wrong magnetic order, or give one to a crystal that really has none."], "caution": "The crystal's structure or ground state is in some doubt; see the notes after the results.", "structure": {"cell": {"a": 12.186, "b": 7.099, "c": 7.637, "beta": 122.48}, "sites": [["Rb", "4c", 0.1097, 0, 0.3253], ["Cu", "2a", 0, 0.5283, 0], ["Cu", "4c", 0.2443, 0.2832, 0.9877], ["Np", "2b", 0, 0.5353, 0.5], ["F", "4c", 0.0725, 0.3382, 0.9175], ["F", "4c", 0.0959, 0.7242, 0.9799], ["F", "4c", 0.1145, 0.5689, 0.3568], ["F", "4c", 0.1256, 0.7788, 0.6605], ["F", "4c", 0.1367, 0.2979, 0.6309], ["F", "4c", 0.2135, 0.0342, 0.0361]], "relaxed_in": "r²SCAN+rVV10", "starting_structure": "a calculated one from the Alexandria database"}, "ground_state": {"method": "r²SCAN+rVV10", "program": "dft", "energy_above_hull_meV_per_atom": 71, "magnetic_order": "antiferromagnetic", "kind_of_order_is_decided_in_this_method": false}, "notes_on_the_results": {"notes": ["The electrons settled in another state when the spectrum was calculated.", "The remaining notes are on the crystal's structure and ground state.", "The crystal's relaxation began in space group R-3m with 18 atoms in the primitive cell, and didn't keep that symmetry.", "The magnetic order is undecided, since the states that were compared may fill their orbitals differently.", "An earlier run with moments ended about 48 meV per atom below the ground state that is given, in a state of the electrons that the final runs didn't find again. So the crystal's energy is probably too high by about that, and the differences between its magnetic orders are in doubt."]}, "run_times": {"this_calculation": ["r²SCAN+rVV10 single point with independent-particle optics (36 atoms, 100 k-points, 1 k-point for the optics, 71 empty bands, spin-polarised): 15 min on 16 vCPUs (Intel Xeon)."]}}